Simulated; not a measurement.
{"formula": "InSi23", "space_group": "Pm-3n", "property": "Bader charges", "method": {"name": "r²SCAN, with Bader's analysis of the density", "program": "our DFT code", "known_error": "In our tests on over 100 crystals, our DFT code's and VASP's mean charges of an element differed by 0.01 e in the median, and by about 0.3 e at most, in perchlorates, where our DFT code's match a calculation with all the electrons."}, "notes": ["Sites are numbered by element in the order of the structure's list, and are given only where an element's atoms differ by 0.05 e or more.", "A Bader charge is not an oxidation state: in a salt it's usually smaller, and in an alloy it also counts how the atoms share the space.", "Our own script averages the atoms' charges, and gives any maximum of the density on a bond between two like atoms of a non-metal or metalloid to those atoms.", "Electrons between the atoms, as in an electride, count as an atom's unless the density has a maximum there."], "values": {"mean_charges_e": {"In": 0.54, "Si": -0.02}, "charges_of_unlike_sites_e": {"Si1": 0.03, "Si2": -0.05, "Si3": -0.02}, "mean_basin_volumes_Å3": {"In": 21.3, "Si": 21.4}}, "structure": {"cell": {"a": 10.21}, "sites": [["In", "2a", 0, 0, 0], ["Si", "6c", 0.25, 0, 0.5], ["Si", "16i", 0.1836, 0.1836, 0.1836], ["Si", "24k", 0, 0.3083, 0.1173]], "relaxed_in": "r²SCAN", "starting_structure": "a calculated one from the Alexandria database"}, "ground_state": {"method": "r²SCAN", "program": "our DFT code", "energy_above_hull_meV_per_atom": 118, "magnetic_order": "none"}, "notes_on_the_results": {"notes": ["The basins leave out 4% of the cell, where the density is under 0.001 electrons per bohr³.", "The remaining notes are on the crystal's structure and ground state.", "The ground state's Fermi level lies about 0.3 eV above a gap of about 1.0 eV, with 2 electrons between them for every 48 atoms."]}, "run_times": {"this_property": ["Our DFT code, r²SCAN single point with Bader charges (48 atoms, 5×5×5 k-mesh): 22 s on 16 vCPUs (AMD EPYC)."]}}